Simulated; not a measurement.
{"series": "Core levels after a step on β-Si₃N₄(0001) with 6.0 NH₂ and 6.0 NH per nm²: MI₄ binds at N–H and loses I as HI", "what_changes": "the central atom M", "about": "These values are gathered from the members' own records, and the series may have further members that aren't given here. A pair of members is compared in the methods that have both. The methods disagree on it if two put it in opposite orders, each by more than any stated margin, and it's otherwise too close to tell if one is within that margin. Signs are counted likewise. A percentage is null where the mean size is within the margin. Agreement between methods doesn't show that they're right.", "quantities": [{"quantity": "I 3d5/2 binding energy from the clean face's vacuum level, in eV", "methods_and_checks": ["Plane-wave PAW DFT in VASP 6.6.1, as the difference of total energies with and without a core hole, corrected on a surface for the hole's periodic images. Each functional takes the same structure, which r²SCAN+rVV10 in our DFT code relaxed, mostly from a learned potential's proposal. Each element's binding energies are tied to one measured line, so the functionals' agreement on their size shows little, and it's their changes between members that test them. The runs have a frozen core, and on our test molecules r²SCAN's 2p shifts of Al, Si, P and S were on average 6 to 7% larger than all-electron PySCF's, by up to 0.6 eV, and some metals' were off by as large a share or more. A small shift whose initial- and final-state parts nearly cancel can be off by a larger one. A member with unlike atoms of an element gives the sort that its note names. Unless the quantity names an element, that atom can be of another element from one member to the next, as the one that binds comes first. Outside metals each face has its own zero, its vacuum level, so a change of binding energy between faces includes that of their potentials, and spectra wouldn't show it as it stands. Members can differ in their site and coverage, and their own records have the known errors."], "members": [{"member": "Hf", "note": "3d5/2 of I in HfI3, bonded to Hf; its sort is unchecked against measurements", "r²SCAN": 622.4, "HSE06": 622.42, "PBEsol": 622.5}, {"member": "Si", "note": "3d5/2 of I in I3Si, bonded to Si; its sort is unchecked against measurements", "r²SCAN": 624.59, "HSE06": 624.61, "PBEsol": 624.57}], "agreement": {"margin": 0.1, "all methods": {"on_each_member's_sign": {"agree": 2, "disagree": 0}, "on_each_pair's_order": {"agree": 1, "disagree": 0}}, "HSE06 against r²SCAN": {"on_each_member's_sign": {"agree": 2, "disagree": 0}, "on_each_pair's_order": {"agree": 1, "disagree": 0}, "mean_difference": 0.02, "mean_absolute_difference_as_percent_of_the_mean_size": 0.0, "mean_absolute_difference_in_changes_between_members_as_percent_of_their_mean_size": 0.0}, "PBEsol against r²SCAN": {"on_each_member's_sign": {"agree": 2, "disagree": 0}, "on_each_pair's_order": {"agree": 1, "disagree": 0}, "mean_difference": 0.04, "mean_absolute_difference_as_percent_of_the_mean_size": 0.0, "mean_absolute_difference_in_changes_between_members_as_percent_of_their_mean_size": 5.5}}}, {"quantity": "shift from the substrate's own line, of a surface atom that the species has changed, in eV", "methods_and_checks": ["Plane-wave PAW DFT in VASP 6.6.1, as the difference of total energies with and without a core hole, corrected on a surface for the hole's periodic images. Each functional takes the same structure, which r²SCAN+rVV10 in our DFT code relaxed, mostly from a learned potential's proposal. Each element's binding energies are tied to one measured line, so the functionals' agreement on their size shows little, and it's their changes between members that test them. The runs have a frozen core, and on our test molecules r²SCAN's 2p shifts of Al, Si, P and S were on average 6 to 7% larger than all-electron PySCF's, by up to 0.6 eV, and some metals' were off by as large a share or more. A small shift whose initial- and final-state parts nearly cancel can be off by a larger one. A member with unlike atoms of an element gives the sort that its note names. Unless the quantity names an element, that atom can be of another element from one member to the next, as the one that binds comes first. Outside metals each face has its own zero, its vacuum level, so a change of binding energy between faces includes that of their potentials, and spectra wouldn't show it as it stands. Members can differ in their site and coverage, and their own records have the known errors."], "members": [{"member": "Hf", "note": "1s of surface N bonded to 2 Si, and to Hf of the species; its sort is unchecked against measurements", "r²SCAN": -0.51, "HSE06": -0.49, "PBEsol": -0.45}, {"member": "Si", "note": "1s of surface N bonded to H and Si, and to Si of the species; its sort is unchecked against measurements", "r²SCAN": 1.21, "HSE06": 1.22, "PBEsol": 1.15}], "agreement": {"margin": 0.1, "all methods": {"on_each_member's_sign": {"agree": 2, "disagree": 0}, "on_each_pair's_order": {"agree": 1, "disagree": 0}}, "HSE06 against r²SCAN": {"on_each_member's_sign": {"agree": 2, "disagree": 0}, "on_each_pair's_order": {"agree": 1, "disagree": 0}, "mean_difference": 0.015, "mean_absolute_difference_as_percent_of_the_mean_size": 1.7, "mean_absolute_difference_in_changes_between_members_as_percent_of_their_mean_size": 0.6}, "PBEsol against r²SCAN": {"on_each_member's_sign": {"agree": 2, "disagree": 0}, "on_each_pair's_order": {"agree": 1, "disagree": 0}, "mean_difference": 0.0, "mean_absolute_difference_as_percent_of_the_mean_size": 7.0, "mean_absolute_difference_in_changes_between_members_as_percent_of_their_mean_size": 7.0}}}]}